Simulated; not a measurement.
{"formula": "Cs2KSn2Cl7", "space_group": "I4/mmm", "property": "band gap", "method": {"name": "HSE06, without phonons or spin–orbit coupling, but for the values that name the coupling", "program": "dft", "known_error": "In our tests on 31 oxides and halides of Zn, Cd, Ga, In, Ge, Sn or Sb, HSE06's gap was nearly always narrower than the measured one, by 0.55 eV on average."}, "notes": ["The change that spin–orbit coupling makes to the gap is from HSE06 made self-consistent with it.", "If this is a halide perovskite, its gap with the coupling is far too narrow: in our tests by 0.5 eV with germanium, and in static cubic cells by 1.1 to 2.1 with tin and 1.5 with lead.", "Coordinates of k are in the reciprocal axes of the conventional cell."], "values": {"band_gap_eV": 1.89, "gap_type": "direct", "valence_top_at": "zone-boundary point k = (0.5, 0.5, 0)", "conduction_bottom_at": "zone-boundary point k = (0.5, 0.5, 0)", "least_direct_gap_eV": 1.89, "band_gap_with_spin_orbit_eV": 1.66, "least_direct_gap_with_spin_orbit_eV": 1.66}, "structure": {"cell": {"a": 5.484, "c": 27.827}, "sites": [["Cs", "4e", 0, 0, 0.1792], ["K", "2a", 0, 0, 0], ["Sn", "4e", 0, 0, 0.4013], ["Cl", "2b", 0, 0, 0.5], ["Cl", "4e", 0, 0, 0.3006], ["Cl", "8g", 0, 0.5, 0.0906]], "relaxed_in": "r²SCAN+rVV10", "starting_structure": "a calculated one from the Alexandria database"}, "ground_state": {"method": "r²SCAN+rVV10", "program": "dft", "energy_above_hull_meV_per_atom": 73, "band_gap_eV": 1.51, "band_gap_with_spin_orbit_eV": 1.3, "magnetic_order": "none"}, "run_times": {"this_property": ["HSE06 single point with band energies, 2 runs (12 atoms): 8 s (9 k-points, bands at 1 k-point) and 13 s (25 k-points, bands at 2 k-points) on 16 vCPUs (Intel Xeon).", "HSE06+SOC single point with band energies (12 atoms, 9 k-points, bands at 1 k-point): 38 s on 16 vCPUs (Intel Xeon).", "Together these used 16 vCPU-minutes."]}}